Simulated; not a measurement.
{"formula": "AuSb2Xe2F12", "space_group": "P-1", "property": "relaxed structure and formation energy", "method": {"name": "r²SCAN+rVV10", "program": "dft", "known_error": "On crystals of molecules or chains in our tests, it missed measured formation enthalpies by 0.07 eV per atom and volumes by 3% on average; but in 131 F-rich crystals, r²SCAN+rVV10, mostly without a U, made every volume smaller than the measured one, by 6% on average. Its competing phases and elements may have used any of our builds. Put on one zero, their energies agreed within 0.13 meV per atom in nine of ten, but about one magnetic run in fifty ended in another state."}, "notes": ["The values with spin–orbit coupling rest on a further run, with no atom moved and the spins started along c. All the others leave it out.", "The hull is built from a list of measured and predicted phases of these elements, in the same method. Most of those were relaxed by a learned potential and then loosely by DFT, which in a few left the potential's cell as it was.", "In our tests the cohesive energies of 22 transition metals missed by 0.4 eV per atom on average, and a compound carries its elements' errors in proportion.", "The cohesive energy is relative to free atoms, and not to free molecules.", "A label such as F1 counts that element's sites, in the structure's order.", "Our list of phases has no other structure of this formula, so none was compared.", "Its gap is called direct or indirect in the zone of the magnetic cell, which is twice as large as the crystal's primitive cell and folds its bands.", "Without a U, the gap in r²SCAN+rVV10 of a compound with moments on an open d shell can be several times too narrow.", "r²SCAN+rVV10 can choose the wrong magnetic order, or give one to a crystal that really has none."], "caution": "Some of these results are doubtful; see the notes after them.", "structure": {"cell": {"a": 5.111, "b": 7.622, "c": 7.81, "alpha": 93.03, "beta": 89.8, "gamma": 100.1}, "sites": [["Au", "1a", 0, 0, 0], ["Sb", "2i", 0.4495, 0.6965, 0.7503], ["Xe", "2i", 0.0561, 0.7994, 0.2724], ["F", "2i", 0.1405, 0.6531, 0.8851], ["F", "2i", 0.2215, 0.2347, 0.3573], ["F", "2i", 0.277, 0.5844, 0.5517], ["F", "2i", 0.3776, 0.1726, 0.0385], ["F", "2i", 0.3584, 0.9189, 0.7014], ["F", "2i", 0.4493, 0.5132, 0.1804]], "relaxed_in": "r²SCAN+rVV10", "before_relaxation": {"source": "a calculated one from the Materials Project", "space_group": "P-1", "cell": {"a": 5.677, "b": 7.438, "c": 8.235, "alpha": 91.03, "beta": 91.14, "gamma": 98.07}, "sites": [["Au", "1a", 0, 0, 0], ["Sb", "2i", 0.4801, 0.7235, 0.742], ["Xe", "2i", 0.0218, 0.775, 0.2633], ["F", "2i", 0.2038, 0.6975, 0.8752], ["F", "2i", 0.2238, 0.2305, 0.3651], ["F", "2i", 0.3054, 0.6122, 0.5582], ["F", "2i", 0.3468, 0.1568, 0.0564], ["F", "2i", 0.4135, 0.9598, 0.6888], ["F", "2i", 0.4421, 0.5019, 0.1827]]}}, "values": {"formation_energy_eV_per_atom": -1.958, "energy_above_hull_meV_per_atom": 0, "cohesive_energy_eV_per_atom": 3.14, "band_gap_eV": 1.04, "gap_is_direct": false, "least_direct_gap_eV": 1.08, "density_g_per_cm3": 5.17, "volume_Å3_per_atom": 17.59, "magnetic_order": "antiferromagnetic", "kind_of_order_is_decided_in_this_method": true, "net_moment_μB_per_formula_unit": 0.0, "formation_energy_with_spin_orbit_eV_per_atom": -1.954, "band_gap_with_spin_orbit_eV": 0.98, "dimensions_of_bonding": 0, "is_polar": false, "nearest_neighbours_Å": {"Sb–F": 1.87, "Au–F": 2.15, "Au–Xe": 2.73}, "neighbours": {"Au": "2 F at 2.15 Å (180° apart) and 2 Xe at 2.73 Å [AuF₂Xe₂, flat, with angles of 85, 95 and 180°]", "Sb": "6 F at 1.87 to 2.01 Å [SbF₆ octahedron, angles 85 to 95°]", "Xe": "1 Au at 2.73 Å", "F1, F2, F3, F5 and F6": "1 Sb at 1.87 to 1.89 Å", "F4": "1 Sb at 2.01 Å and 1 Au at 2.15 Å (Sb–F–Au 131°)"}, "shortest_distances_of_other_pairs_Å": {"Au–Sb": 3.79}, "lowest_mixture_of_other_formulas": [{"formula": "Au2Sb3Xe2F19", "space_group": "P-1", "share_of_atoms": 0.612, "formation_energy_eV_per_atom": -1.968, "structure_is_from": "the Materials Project"}, {"formula": "AuSb4Xe4F22", "space_group": "P-1", "share_of_atoms": 0.365, "formation_energy_eV_per_atom": -2.033, "structure_is_from": "the Materials Project"}, {"formula": "Xe", "space_group": "P6_3/mmc", "share_of_atoms": 0.024, "formation_energy_eV_per_atom": -0.171, "structure_is_from": "the Materials Project"}], "energy_above_that_mixture_meV_per_atom": -8}, "notes_on_the_results": {"notes": ["DFT reaches this structure both by itself and after a learned potential has taken the relaxation's first steps. No distortion of lower symmetry was looked for, except any that an order of spins or orbitals brings, so the crystal may be unstable against one.", "The crystal's relaxation moved far from the starting structure.", "The strongest bonds, judged by their lengths, form separate AuSb₂Xe₂F₁₂ groups, and the shortest contact between those is F–F at 2.87 Å.", "The formation energy is relative to fcc Au, rhombohedral Sb, Xe atoms and F₂ molecules."]}, "run_times": {"relaxation_and_ground_state": ["The learned potential PET-MAD, first guess at the structure, which DFT may not use (17 atoms): 15 s on 4 vCPUs (Intel Xeon).", "r²SCAN+rVV10 single point, 25 runs: from 8 s (17 atoms, 72 k-points, light settings) to 30 s (17 atoms, 160 k-points, spin-polarised) on 16 vCPUs (AMD EPYC), summing to 6.3 min.", "r²SCAN+rVV10 relaxation, 8 runs (spin-polarised): from 12 s (17 atoms, 36 k-points, 2 steps) to 58 s (34 atoms, 80 k-points, 2 steps) on 16 vCPUs (AMD EPYC), summing to 4.3 min.", "r²SCAN+rVV10 single point with band energies, 3 runs (34 atoms, spin-polarised): from 25 s (18 k-points, bands at 12 k-points) to 94 s (80 k-points, bands at 82 k-points) on 16 vCPUs (AMD EPYC), summing to 3.4 min.", "r²SCAN+rVV10+SOC single point with band energies (34 atoms, 18 k-points, bands at 12 k-points): 62 s on 16 vCPUs (AMD EPYC).", "Together these used 4.0 vCPU-hours."]}}